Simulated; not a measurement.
{"formula": "Sr2MgPt7P3", "space_group": "I-4m2", "property": "relaxed structure and formation energy", "method": {"name": "r²SCAN", "program": "our DFT code", "known_error": "On compounds other than oxides and halides in our tests, it missed measured formation enthalpies by 0.06 eV per atom and volumes by 1.6% on average. Its competing phases and elements may have used any of our builds. Put on one zero, their energies agreed within 0.13 meV per atom in nine of ten, but about one magnetic run in fifty ended in another state."}, "notes": ["A learned potential took the relaxation's first steps, and DFT finished it. No distortion of lower symmetry was looked for, except any that an order of spins or orbitals brings, so the crystal may be unstable against one.", "The values with spin–orbit coupling rest on a further run, with no atom moved. All the others leave it out. In our tests on six compounds, our DFT code and VASP differed by 0.01 eV per atom on average in the coupling's effect on the formation energy.", "The hull is built from a list of measured and predicted phases of these elements, in the same method. Most of those were relaxed by a learned potential and then loosely by DFT, which in a few left the potential's cell as it was.", "In our tests the cohesive energies of 22 transition metals missed by 0.4 eV per atom on average, and a compound carries its elements' errors in proportion.", "The states at the Fermi level are averaged over about 0.1 eV.", "A label such as Pt1 counts that element's sites, in the structure's order.", "Our list of phases has no other structure of this formula, so none was compared."], "structure": {"cell": {"a": 4.099, "c": 27.047}, "sites": [["Sr", "4e", 0, 0, 0.1649], ["Mg", "2a", 0, 0, 0], ["Pt", "2b", 0, 0, 0.5], ["Pt", "4e", 0, 0, 0.2931], ["Pt", "4f", 0, 0.5, 0.0714], ["Pt", "4f", 0, 0.5, 0.5726], ["P", "2c", 0, 0.5, 0.25], ["P", "4e", 0, 0, 0.3801]], "relaxed_in": "r²SCAN", "before_relaxation": {"source": "a calculated one, made by putting other elements into a structure from the Materials Project or the Crystallography Open Database and relaxing it with the learned potential PET-OMat", "space_group": "I-4m2", "cell": {"a": 4.137, "c": 27.14}, "sites": [["Sr", "4e", 0, 0, 0.165], ["Mg", "2a", 0, 0, 0], ["Pt", "2b", 0, 0, 0.5], ["Pt", "4e", 0, 0, 0.2925], ["Pt", "4f", 0, 0.5, 0.0718], ["Pt", "4f", 0, 0.5, 0.5725], ["P", "2c", 0, 0.5, 0.25], ["P", "4e", 0, 0, 0.3811]]}}, "values": {"formation_energy_eV_per_atom": -0.981, "energy_above_hull_meV_per_atom": 0, "cohesive_energy_eV_per_atom": 5.23, "band_gap_eV": 0.0, "states_at_fermi_level_per_eV_per_atom": 0.39, "unenhanced_sommerfeld_coefficient_mJ_per_K2_per_mol_of_atoms": 0.92, "density_g_per_cm3": 12.11, "volume_Å3_per_atom": 17.48, "magnetic_order": "none", "formation_energy_with_spin_orbit_eV_per_atom": -0.949, "band_gap_with_spin_orbit_eV": 0.0, "states_at_fermi_level_with_spin_orbit_per_eV_per_atom": 0.36, "dimensions_of_bonding": 3, "is_polar": false, "nearest_neighbours_Å": {"Pt–P": 2.35, "Mg–Pt": 2.82, "Pt–Pt": 2.82, "Sr–P": 3.08}, "neighbours": {"Sr": "6 P (2 at 3.08 and 4 at 3.14 Å) and 4 Pt at 3.11 Å [SrP₆ trigonal prism]", "Mg": "12 Pt (4 at 2.82, 4 at 2.84 and 4 at 2.90 Å) [cuboctahedron]", "Pt1": "8 Pt (4 at 2.82 and 4 at 2.84 Å) and 4 Mg at 2.90 Å", "Pt2": "3 P (1 at 2.35 and 2 at 2.36 Å) [PtP₃ trigonal plane]", "Pt3 and Pt4": "2 P at 2.42 to 2.43 Å (115 to 116° apart), 2 Mg at 2.82 to 2.84 Å and 6 Pt at 2.82 to 2.90 Å", "P1": "4 Pt at 2.36 Å and 4 Sr at 3.08 Å", "P2": "5 Pt (1 at 2.35, 2 at 2.42 and 2 at 2.43 Å) and 4 Sr at 3.14 Å"}, "lowest_mixture_of_other_formulas": [{"formula": "SrPt3P", "space_group": "P4/nmm", "share_of_atoms": 0.654, "formation_energy_eV_per_atom": -0.937, "structure_is_from": "our own calculations"}, {"formula": "SrPt4P6", "space_group": "C2/c", "share_of_atoms": 0.169, "formation_energy_eV_per_atom": -0.93, "structure_is_from": "the Materials Project"}, {"formula": "MgPt", "space_group": "P4/mmm", "share_of_atoms": 0.154, "formation_energy_eV_per_atom": -0.912, "structure_is_by_analogy": true}, {"formula": "SrPtP", "space_group": "P2_13", "share_of_atoms": 0.023, "formation_energy_eV_per_atom": -1.261, "structure_is_by_analogy": true}], "energy_above_that_mixture_meV_per_atom": -42}, "notes_on_the_results": {"notes": ["Through its 6 P, Sr shares faces with 2 Sr, edges with 2 Sr and 9 Pt, and corners with 8 Sr (Sr–P–Sr 124 to 134°) and 10 Pt. Through its 3 P, Pt2 shares edges with 5 Sr, and corners with 2 Sr and 10 Pt (Pt–P–Pt 104 to 123°). Through their 2 P, Pt3 and Pt4 each share edges with 2 Sr, and corners with 4 Sr and 8 Pt (Pt–P–Pt 73 to 123°). That count leaves out Mg.", "The formation energy is relative to fcc Sr (ferromagnetic in r²SCAN, unlike the real metal; the moments lower that metal by about 8 meV per Sr atom), hcp Mg, fcc Pt and black P (measured enthalpies usually start from red P or else from white P, which lies higher).", "No lower state came from starting with parallel spins."]}, "run_times": {"relaxation_and_ground_state": ["The learned potential PET-MAD, first guess at the structure, which DFT may not use (13 atoms): 11 s on 4 vCPUs (AMD EPYC).", "Our DFT code, r²SCAN single point, 5 runs (13 atoms): from 11 s (144 k-points, light settings) to 25 s (400 k-points) on 4 vCPUs (AMD EPYC), summing to 89 s.", "Our DFT code, r²SCAN relaxation (13 atoms, 243 k-points, 6 steps): 17 s on 16 vCPUs (AMD EPYC).", "Our DFT code, r²SCAN single point with band energies (13 atoms, 200 k-points, bands at 106 k-points): 20 s on 16 vCPUs (AMD EPYC).", "Our DFT code, r²SCAN single point with density of states (13 atoms, 147 k-points, 1,176-point k-mesh for the density of states): 11 s on 16 vCPUs (AMD EPYC).", "Our DFT code, r²SCAN+SOC single point with density of states (13 atoms, 147 k-points, 1,176-point k-mesh for the density of states): 61 s on 16 vCPUs (AMD EPYC).", "Together these used 36 vCPU-minutes."]}}